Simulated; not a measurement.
{"material": "amorphous SiO₂/largely crystalline HfO₂ with an oxide layer of 50% La and 50% W, at 10.9×10¹⁴ cations/cm²", "family": "thinner and thicker dipole layers between amorphous silica and largely crystalline hafnia", "design": {"dopant": "W", "codopant": "La", "share": 50, "cations": 12}, "added_cations_1e14_per_cm2": {"La": 5.44, "W": 5.44}, "method": "Learned potentials made this structure. NEP89 quenched the two films, and PET-MAD relaxed them, and then, with every mass set to 25 u, melted the middle of the stack at 5000 K, held it at 3200 K for 4.5 ps, cooled it to 1400 K in 9 ps and then to 100 K, and relaxed it. r²SCAN at 500 eV (PAW, Γ point, dipole correction) then relaxed it for up to 12 steps, towards 0.12 eV/Å. Atoms tagged 0 stayed where the potentials put them, and those tagged 2 moved as one body. The undoped stacks' and crystalline oxides' values were calculated beforehand in the DFT code, with the same PAW files. A threshold shift is the vacuum step of a blank, which is the same stack with a layer of HfO₂, less this stack's. The blank's layer has as many cations as this one. What HSE06 adds to the blank is taken from a blank with eight. No cell was tested for whether bonds still join the silica to the hafnia.", "check_against_measurements": "At this dose the method failed its check. With La, Al and Y, mean shifts from the blank were 0.37 V off, where predicting no shift gives 0.29, though the three came out in the measured order. From the stack with no layer, which wasn't the check's zero, they were 0.20 V off. The measured values were interpolated or scaled from other doses, and the other elements and quantities are unchecked at this one. Measured with La alone, in other stacks: −55 mV for each 10¹⁴/cm² (Suarez-Segovia et al., IEEE Electron Device Letters), and −0.35 V from a cap of unknown dose (Sato et al., VLSI Symposium 2008). No measured shift was compared for W.", "limits": "There is no silicon channel, gate metal or fixed charge, and the layer was put at the interface by hand. The potentials have no explicit long-range electrostatics. PET-MAD's energies favour large dipoles more than r²SCAN's do, so it probably exaggerates differences between layers. The slab's free faces can set its gap. The melt's height is fixed by an assumed volume for each oxide, which the added thickness mostly repeats.", "note": "This is one small glass. Its step scatters from glass to glass by 0.6 to 1.2 V, depending on the layer, so only the mean of many is a prediction. A state's shares are as the DFT code divides it among the atoms, and another division would give other shares.", "zero_of_the_shifts": "The blank only adds HfO₂ to HfO₂, which should shift nothing, yet its vacuum step lies 0.41 ± 0.05 V from that of the stack with no layer, for an unknown cause. So the zero of these shifts is unsure by about that much, and those from the blank were mostly more negative than the measured ones.", "threshold_shift_of_all_cells_V": {"mean": -0.725, "standard_error": 0.071, "cells": 125, "mean_from_the_stack_with_no_layer": -0.318}, "r2SCAN": {"vacuum_step_hafnia_less_silica_eV": -0.316, "slab_gap_eV": 3.016, "highest_filled_state_shares": {"Si": 0.0, "O": 0.96, "Hf": 0.04, "W": 0.0, "La": 0.0}, "lowest_empty_state_shares": {"Si": 0.0, "O": 0.38, "Hf": 0.03, "W": 0.58, "La": 0.01}, "threshold_shift_V": -1.409, "largest_force_left_eV_per_angstrom": 0.173, "dopants": {"La": {"effective_coordination_number": 5.36, "oxygen_bond_angstrom": 2.405, "share_of_its_oxygens_on_Si": 0.19, "share_of_its_oxygens_on_Hf": 0.53}, "W": {"effective_coordination_number": 4.07, "oxygen_bond_angstrom": 1.81, "share_of_its_oxygens_on_Si": 0.04, "share_of_its_oxygens_on_Hf": 0.38}}, "Si_O_Si_bridges": 45, "oxygens_on_one_Si": 6, "O_O_bonds": 0}, "structure_from_the_learned_potentials": {"cell_angstrom": [10.5, 10.5, 32.0], "elements": "Si Si O O O O Si Si O Si Si Si O O Si O O O O O Si Si Si O Si Si O O Si Si O Si O O O O O Si Si O O O O O O O O O O O Si O Si O O O Si O O O Si O O O O O O O O Si Si O O O O O O O O Hf Hf O Hf Hf O O Hf O O Hf Hf O O O Hf O O O O O O O Hf O O Hf Hf Hf Hf O O Hf Hf O O O Hf Hf O O O O O O Hf O O Hf Hf O O O O Hf O O Hf O O O Hf O Hf O W O O O O O O La O O O O O O O O O O O La W W O W O O O O La W O La La O O La O O W", "tags": "010100010111011111010101011000001110111100011011101101011010000110011010122222112222222112211212121211111112222112212221112122121212211111221111111111111111111111111111111111111111111", "positions_angstrom": [[0.085, 1.847, 6.288], [1.518, 8.694, 9.356], [5.733, 1.923, 8.951], [3.734, 3.875, 12.225], [9.48, 2.924, 5.657], [9.494, 8.159, 6.228], [8.336, 3.964, 6.284], [1.104, 8.735, 12.343], [6.788, 7.422, 5.998], [2.654, 3.546, 11.012], [6.892, 1.374, 9.942], [2.392, 0.461, 11.113], [6.843, 3.628, 5.709], [0.737, 5.517, 14.813], [5.46, 7.287, 10.769], [4.412, 6.135, 11.166], [5.374, 8.474, 11.923], [10.053, 8.555, 12.792], [8.656, 5.58, 6.179], [5.731, 7.518, 14.782], [0.212, 9.227, 6.579], [10.259, 4.696, 11.003], [4.4, 2.756, 8.556], [7.707, 7.779, 13.084], [8.275, 7.118, 6.66], [8.338, 7.02, 9.858], [1.081, 8.131, 10.82], [4.267, 8.167, 5.217], [3.259, 9.254, 5.967], [3.869, 7.798, 8.335], [1.657, 8.867, 5.856], [5.261, 3.991, 5.97], [2.95, 7.604, 21.167], [6.883, 6.592, 10.481], [3.513, 6.003, 13.616], [4.216, 2.88, 5.345], [2.251, 10.124, 9.733], [5.396, 10.09, 11.643], [6.806, 6.65, 13.988], [3.587, 3.51, 9.703], [1.594, 2.156, 5.739], [10.28, 0.24, 6.092], [2.362, 7.375, 8.763], [4.89, 8.092, 9.518], [1.402, 10.329, 12.216], [8.092, 7.309, 8.28], [8.327, 1.48, 9.22], [2.078, 2.035, 11.13], [7.039, 2.048, 11.427], [3.715, 9.208, 7.537], [7.358, 1.146, 12.781], [8.612, 8.443, 10.608], [5.203, 6.975, 5.896], [6.002, 5.467, 13.104], [8.313, 3.641, 7.864], [8.348, 10.394, 12.38], [8.574, 8.821, 12.173], [0.012, 2.103, 7.89], [9.537, 5.982, 10.219], [4.516, 6.73, 7.336], [3.172, 1.799, 6.016], [5.078, 5.465, 5.27], [3.427, 1.845, 7.627], [1.433, 4.622, 10.97], [9.85, 3.434, 10.075], [3.462, 0.288, 5.46], [4.916, 3.97, 7.582], [3.91, 0.183, 11.6], [6.322, 10.378, 10.351], [9.313, 2.744, 8.758], [4.491, 5.275, 12.535], [0.502, 9.185, 8.198], [3.034, 9.406, 23.091], [4.378, 4.241, 24.97], [1.901, 2.486, 26.728], [4.71, 5.991, 26.782], [9.96, 2.484, 26.783], [1.901, 5.988, 26.729], [5.807, 2.387, 22.342], [10.352, 7.656, 18.831], [3.267, 9.488, 25.255], [7.15, 9.489, 26.727], [5.855, 7.737, 26.357], [0.604, 4.233, 26.358], [4.378, 0.739, 24.971], [1.85, 7.738, 24.77], [0.603, 7.734, 26.357], [3.14, 0.607, 21.126], [0.663, 0.246, 20.645], [0.606, 0.734, 26.358], [8.518, 9.487, 25.255], [0.85, 4.086, 17.686], [2.939, 2.491, 23.126], [9.63, 0.735, 24.97], [4.282, 9.35, 21.44], [7.1, 7.734, 24.77], [0.5, 2.373, 22.35], [1.901, 9.486, 26.728], [8.335, 9.499, 23.159], [7.152, 5.99, 26.73], [3.468, 4.806, 18.634], [5.764, 9.554, 22.902], [6.911, 4.116, 22.641], [8.18, 4.152, 20.965], [5.723, 4.634, 20.872], [1.571, 7.681, 22.683], [1.6, 4.068, 22.634], [3.267, 5.99, 25.256], [5.853, 0.737, 26.358], [4.709, 9.487, 26.782], [7.148, 2.486, 26.727], [2.202, 0.2, 19.201], [9.61, 9.555, 21.5], [9.961, 5.985, 26.78], [1.85, 4.237, 24.772], [7.802, 8.471, 21.01], [8.517, 2.484, 25.256], [8.518, 5.985, 25.255], [4.707, 2.49, 26.783], [10.057, 7.141, 17.036], [8.163, 2.506, 23.189], [8.255, 6.068, 22.904], [9.628, 4.233, 24.971], [8.423, 0.707, 21.077], [3.267, 2.489, 25.255], [7.1, 0.736, 24.771], [2.947, 4.506, 21.17], [5.852, 4.238, 26.359], [9.559, 5.812, 21.324], [7.098, 4.239, 24.772], [5.755, 5.921, 23.087], [1.85, 0.739, 24.77], [9.628, 7.736, 24.968], [6.82, 7.782, 22.696], [9.117, 9.392, 19.176], [3.007, 6.049, 23.22], [7.032, 0.789, 22.617], [6.353, 8.454, 18.607], [4.379, 7.739, 24.969], [9.96, 9.485, 26.782], [1.723, 0.781, 22.624], [0.022, 7.734, 21.143], [4.32, 5.988, 21.708], [0.543, 5.866, 22.804], [0.776, 0.658, 15.976], [1.915, 2.56, 19.624], [2.911, 7.162, 16.155], [9.743, 4.574, 12.497], [3.898, 1.354, 18.29], [5.411, 7.614, 21.162], [1.495, 8.931, 18.526], [9.172, 3.798, 14.539], [6.409, 5.594, 18.299], [2.369, 0.074, 15.463], [0.54, 9.534, 22.928], [0.4, 4.392, 20.662], [5.954, 0.264, 13.03], [6.005, 0.0, 20.618], [7.086, 0.532, 18.191], [8.516, 3.642, 18.367], [3.071, 4.302, 15.799], [1.958, 8.123, 13.536], [3.825, 9.439, 19.401], [9.894, 2.302, 20.047], [1.78, 4.414, 19.098], [7.1, 4.313, 19.212], [0.799, 0.986, 17.756], [2.487, 5.737, 15.114], [8.966, 6.34, 19.545], [1.422, 6.31, 19.155], [7.991, 5.914, 14.795], [10.082, 9.914, 15.591], [4.298, 2.631, 20.524], [5.483, 1.139, 17.38], [5.778, 2.358, 16.227], [3.462, 7.409, 18.555], [9.811, 7.53, 15.017], [5.082, 10.211, 16.388], [6.049, 2.851, 18.933], [4.05, 8.979, 14.608], [7.888, 2.052, 13.94], [0.343, 2.144, 15.123], [7.251, 9.605, 19.487]]}, "structure_after_r2SCAN": {"cell_angstrom": [10.5, 10.5, 32.0], "elements": "Si Si O O O O Si Si O Si Si Si O O Si O O O O O Si Si Si O Si Si O O Si Si O Si O O O O O Si Si O O O O O O O O O O O Si O Si O O O Si O O O Si O O O O O O O O Si Si O O O O O O O O Hf Hf O Hf Hf O O Hf O O Hf Hf O O O Hf O O O O O O O Hf O O Hf Hf Hf Hf O O Hf Hf O O O Hf Hf O O O O O O Hf O O Hf Hf O O O O Hf O O Hf O O O Hf O Hf O W O O O O O O La O O O O O O O O O O O La W W O W O O O O La W O La La O O La O O W", "tags": "010100010111011111010101011000001110111100011011101101011010000110011010122222112222222112211212121211111112222112212221112122121212211111221111111111111111111111111111111111111111111", "positions_angstrom": [[0.085, 1.847, 6.288], [1.501, 8.677, 9.386], [5.733, 1.923, 8.951], [3.714, 3.868, 12.218], [9.48, 2.924, 5.657], [9.494, 8.159, 6.228], [8.336, 3.964, 6.284], [1.112, 8.683, 12.41], [6.788, 7.422, 5.998], [2.648, 3.52, 11.015], [6.899, 1.362, 9.936], [2.382, 0.423, 11.164], [6.843, 3.628, 5.709], [0.454, 6.076, 14.79], [5.433, 7.274, 10.789], [4.34, 6.173, 11.22], [5.403, 8.471, 11.919], [10.079, 8.442, 12.938], [8.656, 5.58, 6.179], [5.69, 7.625, 14.787], [0.212, 9.227, 6.579], [10.264, 4.685, 10.982], [4.4, 2.756, 8.556], [7.671, 7.756, 13.107], [8.275, 7.118, 6.66], [8.319, 6.998, 9.867], [1.06, 8.111, 10.858], [4.267, 8.167, 5.217], [3.259, 9.254, 5.967], [3.869, 7.798, 8.335], [1.657, 8.867, 5.856], [5.261, 3.991, 5.97], [2.8, 7.348, 21.543], [6.854, 6.571, 10.471], [3.4, 5.901, 13.714], [4.216, 2.88, 5.345], [2.248, 10.094, 9.775], [5.406, 10.08, 11.66], [6.701, 6.676, 14.002], [3.577, 3.489, 9.701], [1.594, 2.156, 5.739], [10.28, 0.24, 6.092], [2.362, 7.375, 8.763], [4.879, 8.074, 9.524], [1.365, 10.292, 12.247], [8.092, 7.309, 8.28], [8.323, 1.47, 9.189], [2.086, 2.003, 11.156], [7.103, 2.013, 11.423], [3.715, 9.208, 7.537], [7.421, 1.122, 12.783], [8.643, 8.384, 10.668], [5.203, 6.975, 5.896], [5.905, 5.508, 13.128], [8.313, 3.641, 7.864], [8.397, 10.333, 12.432], [8.626, 8.749, 12.241], [0.012, 2.103, 7.89], [9.518, 5.945, 10.187], [4.516, 6.73, 7.336], [3.172, 1.799, 6.016], [5.078, 5.465, 5.27], [3.427, 1.845, 7.627], [1.43, 4.598, 10.941], [9.85, 3.407, 10.081], [3.462, 0.288, 5.46], [4.916, 3.97, 7.582], [3.905, 0.152, 11.66], [6.312, 10.377, 10.352], [9.313, 2.744, 8.758], [4.379, 5.301, 12.588], [0.502, 9.185, 8.198], [2.899, 9.161, 23.471], [4.251, 3.994, 25.358], [1.774, 2.239, 27.116], [4.583, 5.744, 27.17], [9.833, 2.237, 27.17], [1.774, 5.742, 27.117], [5.677, 2.144, 22.708], [10.16, 7.412, 19.142], [3.14, 9.241, 25.643], [7.023, 9.243, 27.114], [5.728, 7.49, 26.744], [0.477, 3.986, 26.746], [4.251, 0.492, 25.359], [1.723, 7.492, 25.157], [0.476, 7.488, 26.744], [2.982, 0.342, 21.5], [0.498, 0.024, 21.026], [0.479, 0.487, 26.746], [8.391, 9.24, 25.643], [0.726, 3.813, 18.062], [2.817, 2.249, 23.495], [9.503, 0.488, 25.358], [4.12, 9.075, 21.798], [6.973, 7.488, 25.157], [0.374, 2.158, 22.785], [1.774, 9.239, 27.116], [8.198, 9.249, 23.544], [7.025, 5.743, 27.117], [3.322, 4.601, 18.995], [5.616, 9.315, 23.263], [6.778, 3.86, 23.03], [8.061, 3.93, 21.387], [5.614, 4.39, 21.186], [1.436, 7.442, 23.067], [1.487, 3.858, 23.031], [3.14, 5.743, 25.643], [5.726, 0.49, 26.745], [4.582, 9.24, 27.17], [7.021, 2.239, 27.115], [2.027, -0.031, 19.563], [9.474, 9.304, 21.884], [9.834, 5.738, 27.168], [1.723, 3.99, 25.16], [7.656, 8.212, 21.394], [8.39, 2.237, 25.644], [8.391, 5.738, 25.643], [4.58, 2.244, 27.171], [9.847, 7.091, 17.281], [8.026, 2.252, 23.568], [8.123, 5.85, 23.298], [9.501, 3.986, 25.359], [8.244, 0.429, 21.459], [3.14, 2.243, 25.643], [6.973, 0.49, 25.159], [2.822, 4.262, 21.541], [5.726, 3.992, 26.746], [9.418, 5.598, 21.705], [6.971, 3.992, 25.16], [5.608, 5.639, 23.446], [1.723, 0.493, 25.158], [9.502, 7.489, 25.356], [6.68, 7.533, 23.087], [8.961, 9.136, 19.547], [2.88, 5.787, 23.591], [6.881, 0.529, 23.02], [6.217, 8.161, 18.987], [4.252, 7.492, 25.356], [9.833, 9.238, 27.17], [1.592, 0.54, 23.021], [-0.107, 7.501, 21.508], [4.182, 5.74, 22.059], [0.395, 5.639, 23.203], [0.779, 0.802, 16.152], [1.749, 2.341, 20.03], [2.759, 7.558, 16.175], [9.761, 4.556, 12.478], [3.728, 1.097, 18.71], [5.278, 7.366, 21.567], [1.284, 8.732, 18.859], [9.144, 3.906, 14.524], [6.418, 5.211, 18.518], [2.341, 0.322, 15.465], [0.402, 9.298, 23.313], [0.293, 4.208, 21.054], [5.995, 0.268, 13.033], [5.829, -0.277, 20.956], [6.943, 0.235, 18.531], [8.387, 3.245, 18.901], [2.551, 4.838, 16.071], [2.129, 8.146, 13.522], [3.626, 9.164, 19.755], [9.741, 2.097, 20.572], [1.638, 4.191, 19.461], [6.932, 3.994, 19.604], [0.894, 0.814, 17.948], [2.223, 6.191, 15.099], [8.856, 6.085, 19.894], [1.239, 6.094, 19.43], [7.844, 5.925, 14.861], [10.09, 10.07, 15.693], [4.126, 2.371, 20.925], [5.32, 0.899, 17.808], [5.552, 2.052, 16.572], [3.194, 7.246, 18.719], [9.328, 7.81, 15.392], [4.878, 9.937, 16.853], [5.861, 2.535, 19.279], [4.071, 9.227, 14.761], [7.947, 2.056, 13.927], [0.241, 2.349, 15.474], [7.09, 9.333, 19.868]]}, "run_times": ["melt and quench of 2 cells with the learned potential PET-MAD, 64 runs (183 atoms): 2,870 to 6,989 s each on 4 vCPUs (AMD EPYC, Intel Xeon).", "r²SCAN relaxation, 127 runs (183 atoms): 169 to 1,057 s each on 16 vCPUs (AMD EPYC, Intel Xeon).", "HSE06 single point, 3 runs (183 atoms): 567 to 1,254 s each on 16 vCPUs (AMD EPYC, Intel Xeon)."]}